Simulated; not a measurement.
{"formula": "TaV5", "space_group": "P6_3/mmc", "property": "Bader charges", "method": {"name": "r²SCAN, with Bader's analysis of the density", "program": "our DFT code", "known_error": "In our tests on over 100 crystals, our DFT code's and VASP's mean charges of an element differed by 0.01 e in the median, and by about 0.3 e at most, in perchlorates, where our DFT code's match a calculation with all the electrons."}, "notes": ["Sites are numbered by element in the order of the structure's list, and are given only where an element's atoms differ by 0.05 e or more.", "A Bader charge is not an oxidation state: in a salt it's usually smaller, and in an alloy it also counts how the atoms share the space.", "Our own script averages the atoms' charges, and gives any maximum of the density on a bond between two like atoms of a non-metal or metalloid to those atoms.", "Electrons between the atoms, as in an electride, count as an atom's unless the density has a maximum there.", "The values leave out spin–orbit coupling."], "structure": {"cell": {"a": 4.972, "c": 16.007}, "sites": [["Ta", "4f", "1/3", "2/3", 0.1553], ["V", "4e", 0, 0, 0.0928], ["V", "4f", "1/3", "2/3", 0.6231], ["V", "6g", 0.5, 0, 0], ["V", "6h", 0.8374, 0.6748, 0.25]], "relaxed_in": "r²SCAN", "starting_structure": "a calculated one from the Open Quantum Materials Database"}, "values": {"mean_charges_e": {"Ta": 0.13, "V": -0.03}, "charges_of_unlike_sites_e": {"V1": 0.59, "V2": -0.21, "V3": -0.19, "V4": -0.15}, "mean_basin_volumes_Å3": {"Ta": 18.3, "V": 13.5}}, "ground_state": {"method": "r²SCAN", "program": "our DFT code", "energy_above_hull_meV_per_atom": 65, "magnetic_order": "none"}, "run_times": {"this_property": ["Our DFT code, r²SCAN single point with Bader charges (24 atoms, 300 k-points): 33 s on 16 vCPUs (Intel Xeon)."]}}